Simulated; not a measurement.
{"formula": "Ba6SbB3S12", "space_group": "P2_1/c", "property": "relaxed structure and ground state", "method": {"name": "rVV10", "program": "VASP 6.6.1", "in_general": "The crystal is relaxed with density functional theory in VASP, a plane-wave PAW code, using rVV10, a nonlocal van der Waals functional, with spin. DFT starts from a learned potential's guess (PET-MAD or PET-OMat) where that lies near the starting structure, and from the starting structure too where the guess goes far. A few collinear magnetic orders are tried wherever a moment survives, and the relaxation keeps the starting symmetry unless such an order lowers it. All this is at 0 K, for perfectly ordered crystals, without zero-point energy, spin–orbit coupling or a Hubbard U. VASP gives the energies, forces and stresses, and our own optimiser moves the atoms and the cell, with the stress corrected for the finite cutoff."}, "values": {"volume_Å3_per_atom": 25.92, "density_g_per_cm3": 3.97, "formation_energy_eV_per_atom": -1.516, "band_gap_eV": 2.51, "least_direct_gap_eV": 2.51, "magnetic_order": "none"}, "structure": {"cell": {"a": 12.983, "b": 21.236, "c": 8.448, "beta": 101.67}, "sites": [["Ba", "4e", 0.012, 0.1586, 0.3724], ["Ba", "4e", 0.1087, 0.6318, 0.6587], ["Ba", "4e", 0.2639, 0.0821, 0.0589], ["Ba", "4e", 0.2688, 0.0126, 0.5504], ["Ba", "4e", 0.3678, 0.6375, 0.4054], ["Ba", "4e", 0.4854, 0.6666, 0.9695], ["Sb", "4e", 0.2605, 0.2494, 0.2365], ["B", "4e", 0.0567, 0.0056, 0.7688], ["B", "4e", 0.236, 0.7201, 0.0273], ["B", "4e", 0.4713, 0.5312, 0.7333], ["S", "4e", 0.0786, 0.0192, 0.2394], ["S", "4e", 0.0925, 0.0849, 0.71], ["S", "4e", 0.1105, 0.2046, 0.0332], ["S", "4e", 0.1327, 0.738, 0.3931], ["S", "4e", 0.1648, 0.5482, 0.3475], ["S", "4e", 0.2284, 0.6344, 0.0321], ["S", "4e", 0.2636, 0.153, 0.4185], ["S", "4e", 0.3364, 0.5564, 0.7308], ["S", "4e", 0.3462, 0.7406, 0.6589], ["S", "4e", 0.4094, 0.2061, 0.1223], ["S", "4e", 0.4344, 0.4115, 0.3158], ["S", "4e", 0.4934, 0.5495, 0.2054]], "relaxed_in": "rVV10", "starting_structure": "a measured one from the Crystallography Open Database", "before_relaxation": {"space_group": "P2_1/c", "cell": {"a": 12.925, "b": 21.139, "c": 8.419, "beta": 101.74}, "sites": [["Ba", "4e", 0.0126, 0.159, 0.3737], ["Ba", "4e", 0.1091, 0.6313, 0.6559], ["Ba", "4e", 0.2638, 0.0829, 0.0563], ["Ba", "4e", 0.2687, 0.0124, 0.5466], ["Ba", "4e", 0.3694, 0.6373, 0.403], ["Ba", "4e", 0.4865, 0.667, 0.9672], ["Sb", "4e", 0.2602, 0.2471, 0.2368], ["B", "4e", 0.0562, 0.0051, 0.7679], ["B", "4e", 0.2359, 0.7206, 0.0245], ["B", "4e", 0.4715, 0.5309, 0.734], ["S", "4e", 0.0785, 0.0196, 0.2357], ["S", "4e", 0.0914, 0.0843, 0.7092], ["S", "4e", 0.1116, 0.2049, 0.0375], ["S", "4e", 0.1332, 0.7378, 0.3924], ["S", "4e", 0.1647, 0.5492, 0.3426], ["S", "4e", 0.2311, 0.6351, 0.0287], ["S", "4e", 0.2633, 0.1532, 0.4149], ["S", "4e", 0.3364, 0.5559, 0.7263], ["S", "4e", 0.3461, 0.7396, 0.6566], ["S", "4e", 0.4083, 0.2063, 0.1268], ["S", "4e", 0.4335, 0.4127, 0.3144], ["S", "4e", 0.4939, 0.5497, 0.2012]]}}, "measured": ["The calculation began from the structure of COD 4342932 (Li et al., Inorganic Chemistry, 2015, doi:10.1021/acs.inorgchem.5b00189)."], "notes_on_the_results": {"notes": ["Relaxed Ba₆SbB₃S₁₂: space group P2_1/c, 88 atoms in the primitive cell, 25.92 Å³ per atom, 3.97 g/cm³", "Neighbours: Ba1 has 9 S at 3.11 to 3.71 Å. Ba2 has 9 S (8 at 3.20 to 3.38 and 1 at 3.85 Å) [1 more S at 4.43 Å]. Ba3 and Ba6 have 9 S at 3.17 to 3.55 Å. Ba4 has 8 S at 3.16 to 3.34 Å. Ba5 has 9 S at 3.11 to 3.71 Å. Sb has 3 S (1 at 2.50, 1 at 2.51 and 1 at 2.55 Å) [SbS₃ trigonal pyramid]. B1, B2 and B3 have 3 S at 1.81 to 1.84 Å. S1, S2, S11 and S12 have 1 B at 1.82 to 1.84 Å and 4 Ba at 3.17 to 3.44 Å. S3, S7 and S10 have 1 Sb at 2.50 to 2.55 Å and 4 Ba at 3.18 to 3.54 Å. S4, S5, S6 and S8 have 1 B at 1.81 to 1.83 Å and 5 Ba at 3.11 to 3.71 Å. S9 has 1 B at 1.83 Å and 5 Ba (4 at 3.11 to 3.30 and 1 at 3.85 Å). The shortest Ba–B distance is 3.48 Å and Ba–Sb 3.86 Å.", "Formation energy: −1.516 eV per atom, from bcc Ba (space group Im-3m), rhombohedral Sb (space group R-3m), α-rhombohedral B (space group R-3m) and orthorhombic S₈ (space group Fddd).", "Magnetism: no moments survive from a start with parallel spins.", "Band gap (rVV10): 2.51 eV, direct, at a point near k = (0.14, 0.01, −0.16). The valence bands are as high at a point near k = (0.22, 0, −0.33), to within 0.01 eV. Here k is in the reciprocal axes of the conventional cell."]}, "run_times": {"this_calculation": ["The learned potential PET-MAD, first guess at the structure, which DFT may not use (88 atoms): 20 s on 4 vCPUs (AMD EPYC).", "VASP, rVV10 single point, 2 runs (88 atoms): 25 min (4 k-points, spin-polarised, light settings) and 48 min (12 k-points) on 32 vCPUs (AMD EPYC).", "The learned potential PET-OMat, finite-difference Hessian to precondition DFT's relaxation (88 atoms): 40 s on 4 vCPUs (AMD EPYC).", "VASP, rVV10 relaxation (88 atoms, 4 k-points, 6 steps): 2.2 h on 32 vCPUs (AMD EPYC).", "VASP, rVV10 single point with band energies (88 atoms, 6 k-points, bands at 106 k-points): 8.6 h on 32 vCPUs (AMD EPYC).", "Together these used 383 vCPU-hours."]}}